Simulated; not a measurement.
{"formula": "Zr4AuZn", "space_group": "P4/mmm", "property": "Mössbauer parameters", "of": {"nucleus": "197Au"}, "method": {"name": "r²SCAN", "program": "dft", "known_error": "Those of linear gold(I) were 11 to 38% too small, and those of square-planar gold(III) up to 1.9 mm/s off, most of all where the measured one is near zero."}, "notes": ["Spin–orbit coupling is left out, which can move the gradients at and beside Au. In our tests it moved some heavy elements' by next to nothing, and Bi's in Bi₂Se₃ by over half.", "The line was fitted to shifts from −1.47 to +2.45 mm/s, so one outside that range may be further off."], "structure": {"cell": {"a": 3.295, "c": 11.451}, "sites": [["Zr", "2g", 0, 0, 0.3479], ["Zr", "2h", 0.5, 0.5, 0.1633], ["Au", "1a", 0, 0, 0], ["Zn", "1d", 0.5, 0.5, 0.5]], "relaxed_in": "r²SCAN", "starting_structure": "a guess, made by putting other elements into a structure that a learned potential had relaxed, and scaling its cell"}, "values": {"sites": {"Au": {"isomer_shift_mm_per_s": null, "quadrupole_splitting_mm_per_s": -2.25, "Vzz_1e21_V_per_m2": -21.2, "asymmetry": 0, "Vzz_axis": "along c"}}}, "ground_state": {"method": "r²SCAN", "program": "dft", "energy_above_hull_meV_per_atom": 27, "magnetic_order": "none"}, "notes_on_the_results": {"notes": ["The parameters are for atoms at rest. Velocities are for the γ ray of 77.3 keV. The splitting has the sign of eQVzz, for the ground level's tabulated quadrupole moment Q of +547 mb (Stone, IAEA, INDC(NDS)-0833, 2021).", "At Au the isomer shift comes out as +5.64 mm/s.", "By Löwdin's projections in the DFT code, Au's d orbitals hold 9.57 electrons, and dxy + dx²−y² − (dxz + dyz)/2 − dz² is 0.00, with z along the axis of Vzz. These counts move charge from anions to cations, so they compare only between sites with like neighbours, and to about 0.03 electron. A positive imbalance makes Vzz more positive, but uneven p orbitals, which aren't counted, often outweigh it.", "The isomer shift is against a source in Pt, from the density at the nucleus by a straight line that is fitted to the measured shifts of 12 sites. It misses those by nearly a fifth of their range, so the shift isn't given as a value."]}, "run_times": {"this_property": ["r²SCAN single point with electric field gradients (6 atoms, 3,240 k-points): 67 s on 4 vCPUs (Intel Xeon).", "r²SCAN single point with electric field gradients on a coarser k-mesh as a check (6 atoms, 1,536 k-points): 62 s on 4 vCPUs (Intel Xeon).", "r²SCAN single point (6 atoms, 726 k-points): 16 s on 4 vCPUs (AMD EPYC).", "Together these used 9.7 vCPU-minutes."]}}